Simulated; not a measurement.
{"formula": "CsCr5Se8", "space_group": "C2/m", "property": "phonon spectrum", "method": {"name": "harmonic phonons by finite displacements in r²SCAN", "program": "The DFT code for the forces and phonopy 4.13 for the interpolation, with our own scripts for the force constants and sums", "known_error": "In our tests of r²SCAN on magnetic insulators, mostly with a U, the highest optical frequency at Γ, without any longitudinal shift, was typically 1% from the measured one and at worst 35% (17 crystals), and the entropy, which lacks the spins' part, up to 22% too low (4)."}, "notes": ["The force constants are from frozen waves at 6 distinct wavevectors, on a superlattice that is at least 7 Å across.", "On a superlattice under 10 Å across the displacements may be off by 5% or more, since it has few of the long waves on which they rest.", "The sums over the modes are given whether or not the crystal survives to each temperature, and leave out anharmonicity, thermal expansion and the spins' part.", "An instability between the calculated wavevectors could be missed, as could a weak one to a uniform strain.", "The Debye temperature is that of a Debye spectrum with the same mean frequency, and can lie far from the usual one, which rests on the sound waves.", "The dispersion's lines are in the reciprocal axes of the conventional cell, and run from Γ up to the wave that doubles the primitive cell. A point with * is interpolated, which is least sure for the lowest branches, and can make a real mode imaginary. On a superlattice under 10 Å across, a low mode with * can be off by half or more, as one was in our test of HfVGe. Without the LO–TO splitting, its longitudinal modes may be too low at ζ = 0, and any interpolated point is less sure.", "Wavevectors q are in the reciprocal axes of the conventional cell.", "The remaining notes are on the crystal's structure and ground state.", "r²SCAN can choose the wrong magnetic order, or give one to a crystal that really has none."], "caution": "Some of these results are doubtful; see the notes after them.", "values": {"has_imaginary_modes": false, "highest_frequency_cm-1": 293, "optical_frequencies_at_gamma_cm-1": [48, 49, 65, 71, 73, 89, 92, 101, 107, 107, 113, 122, 123, 137, 142, 142, 143, 159, 161, 165, 169, 178, 179, 195, 224, 228, 232, 232, 234, 236, 240, 241, 248, 259, 268, 271, 285, 286, 291], "frequencies_at_zone_boundary_cm-1": {"q = (0, 0, 1/2)": [29, 39, 41, 44, 54, 58, 66, 74, 80, 92, 96, 104, 107, 112, 121, 126, 139, 142, 144, 145, 150, 160, 169, 170, 181, 183, 198, 223, 227, 228, 232, 236, 237, 239, 252, 255, 268, 268, 268, 283, 287, 293], "q = (1, 0, 1/2)": [36, 42, 44, 48, 52, 69, 70, 72, 72, 77, 84, 112, 114, 118, 121, 131, 137, 140, 142, 144, 155, 161, 161, 167, 177, 184, 196, 224, 225, 232, 232, 234, 235, 246, 252, 259, 262, 268, 274, 281, 286, 286], "q = (1/2, 1/2, 1/2)": [36, 53, 93, 98, 104, 108, 110, 112, 113, 117, 119, 121, 127, 135, 138, 141, 147, 147, 154, 158, 162, 166, 171, 173, 181, 182, 186, 219, 219, 225, 228, 229, 233, 234, 236, 246, 249, 261, 263, 266, 272, 285], "q = (1/2, 1/2, 0)": [36, 53, 95, 98, 104, 105, 108, 110, 113, 115, 119, 128, 129, 136, 138, 142, 146, 147, 152, 156, 162, 166, 171, 173, 180, 181, 188, 219, 220, 225, 227, 228, 233, 242, 242, 246, 246, 250, 256, 272, 273, 287], "q = (1, 0, 0)": [36, 41, 45, 46, 52, 59, 68, 72, 84, 87, 95, 103, 106, 114, 119, 125, 135, 139, 143, 149, 155, 160, 160, 168, 178, 183, 200, 223, 231, 232, 233, 233, 238, 239, 249, 252, 268, 269, 281, 283, 285, 288]}, "dispersion_cm-1": {"(ζ, 0, 0)": {"ζ = 0": [0, 0, 0, 48, 49, 65, 71, 73, 89, 92, 101, 107, 107, 113, 122, 123, 137, 142, 143, 143, 159, 161, 165, 169, 178, 179, 195, 224, 228, 232, 232, 234, 236, 240, 241, 248, 259, 268, 271, 285, 286, 291], "ζ = 1/2*": [21, 24, 37, 49, 52, 60, 68, 71, 88, 90, 101, 106, 106, 114, 117, 124, 135, 141, 143, 149, 154, 160, 164, 168, 178, 183, 197, 223, 230, 232, 233, 234, 236, 239, 245, 250, 266, 268, 272, 285, 288, 290], "ζ = 1": [36, 41, 45, 46, 52, 59, 68, 72, 84, 87, 95, 103, 106, 114, 119, 125, 135, 139, 143, 149, 155, 160, 160, 168, 178, 183, 200, 223, 231, 232, 233, 233, 238, 239, 249, 252, 268, 269, 281, 283, 285, 288]}, "(0, ζ, 0)": {"ζ = 0": [0, 0, 0, 48, 49, 65, 71, 73, 89, 92, 101, 107, 107, 113, 122, 123, 137, 142, 143, 143, 159, 161, 165, 169, 178, 179, 195, 224, 228, 232, 232, 234, 236, 240, 241, 248, 259, 268, 271, 285, 286, 291], "ζ = 1/2*": [36, 53, 95, 97, 104, 107, 107, 111, 113, 115, 119, 126, 131, 135, 140, 141, 146, 148, 153, 155, 164, 165, 171, 174, 177, 184, 188, 219, 220, 225, 226, 229, 234, 239, 244, 245, 246, 249, 260, 264, 278, 286], "ζ = 1": [36, 41, 45, 46, 52, 59, 68, 72, 84, 87, 95, 103, 106, 114, 119, 125, 135, 139, 143, 149, 155, 160, 160, 168, 178, 183, 200, 223, 231, 232, 233, 233, 238, 239, 249, 252, 268, 269, 281, 283, 285, 288]}, "(0, 0, ζ)": {"ζ = 0": [0, 0, 0, 48, 49, 65, 71, 73, 89, 92, 101, 107, 107, 113, 122, 123, 137, 142, 143, 143, 159, 161, 165, 169, 178, 179, 195, 224, 228, 232, 232, 234, 236, 240, 241, 248, 259, 268, 271, 285, 286, 291], "ζ = 1/4*": [18, 23, 39, 46, 48, 59, 66, 73, 90, 95, 97, 105, 108, 110, 121, 126, 137, 142, 143, 144, 154, 160, 167, 170, 180, 181, 196, 223, 227, 231, 232, 234, 236, 239, 247, 253, 260, 268, 271, 285, 287, 292], "ζ = 1/2": [29, 39, 41, 44, 54, 58, 66, 74, 80, 92, 96, 104, 107, 112, 121, 126, 139, 142, 144, 145, 150, 160, 169, 170, 181, 183, 198, 223, 227, 228, 232, 236, 237, 239, 252, 255, 268, 268, 268, 283, 287, 293]}}, "density_of_states": {"bin_width_cm-1": 20, "percent_of_modes": [0, 2, 5, 4, 7, 11, 9, 12, 9, 5, 1, 14, 10, 7, 3]}, "mean_frequency_cm-1": 167, "mean_frequency_by_element_cm-1": {"Cs": 59, "Cr": 215, "Se": 151}, "debye_temperature_of_the_mean_frequency_K": 321, "widest_gap_cm-1": 19, "branch_groups": [{"branches": 27, "range_cm-1": [0, 200], "kinetic_energy_percent": {"Se": 75, "Cr": 14, "Cs": 11}}, {"branches": 15, "range_cm-1": [219, 293], "kinetic_energy_percent": {"Cr": 75, "Se": 25}}], "zero_point_energy_meV_per_atom": 31.2, "vibrational_free_energy_meV_per_atom": {"50 K": 31, "100 K": 27, "200 K": 7, "298 K": -23, "600 K": -158, "1000 K": -396}, "vibrational_entropy_J_per_K_mol_atoms": {"50 K": 3.6, "100 K": 11.5, "200 K": 24.8, "298 K": 33.8, "600 K": 50.7, "1000 K": 63.3}, "isochoric_heat_capacity_J_per_K_mol_atoms": {"50 K": 7.1, "100 K": 15.7, "200 K": 21.8, "298 K": 23.4, "600 K": 24.6, "1000 K": 24.8}, "isochoric_specific_heat_at_298_K_J_per_g_K": 0.32, "mean_on_site_force_constant_N_per_m": {"Cs": 31, "Cr": 155, "Se": 120}, "rms_displacement_along_one_axis_at_298_K_Å": {"Cs": 0.144, "Cr": 0.083, "Se": 0.085}, "rms_displacement_along_one_axis_at_0_K_Å": {"Cs": 0.049, "Cr": 0.043, "Se": 0.041}, "rms_displacement_by_axis_at_298_K_Å": {"Cs": {"a": 0.174, "b": 0.113, "c": 0.147}, "Cr": {"a": 0.084, "b": 0.079, "c": 0.085}, "Se": {"a": 0.086, "b": 0.082, "c": 0.089}}}, "structure": {"cell": {"a": 19.04, "b": 3.693, "c": 9.236, "beta": 104.82}, "sites": [["Cs", "2a", 0, 0, 0], ["Cr", "2d", 0, 0.5, 0.5], ["Cr", "4i", 0.1596, 0, 0.4812], ["Cr", "4i", 0.2049, 0, 0.8342], ["Se", "4i", 0.0758, 0, 0.6515], ["Se", "4i", 0.2608, 0, 0.3422], ["Se", "4i", 0.3279, 0, 0.0123], ["Se", "4i", 0.4122, 0, 0.6656]], "relaxed_in": "r²SCAN", "starting_structure": "a calculated one from the Materials Project"}, "ground_state": {"method": "r²SCAN", "program": "dft", "energy_above_hull_meV_per_atom": 0, "magnetic_order": "ferromagnetic", "kind_of_order_is_decided_in_this_method": false}, "notes_on_the_results": {"notes": ["No Born charges could be had, so the LO–TO splitting is left out near Γ, and the top of each band of modes may be too low. So may the highest frequency, and any gap between the bands may be too wide or not be real.", "The zone's boundary is listed only where a wave doubles the cell. The softest mode there has 73% of its kinetic energy on Se and 27% on Cr, and moves the atoms mostly along a.", "The forces are those of its calculated ferromagnetic order at 0 K.", "The remaining notes are on the crystal's structure and ground state.", "The magnetic order is undecided, since the lowest states are too close to rank with confidence.", "The gap depends on the order: in r²SCAN and on the same k-points, another state, with opposed spins and no net moment, has a gap that is 0.42 eV wider.", "Without a U, the gap in r²SCAN of a compound with moments on an open d shell can be several times too narrow."]}, "run_times": {"this_property": ["r²SCAN single point, 122 runs (spin-polarised): from 21 s (14 atoms, 192 k-points) to 7.4 min (28 atoms, 96 k-points) on 16 vCPUs, summing to 4.9 h.", "PBEsol+U single point, 12 runs (14 atoms, spin-polarised): from 6 s (25 k-points, light settings) to 22 s (36 k-points) on 4 vCPUs, summing to 2.8 min.", "PBEsol+U single point (14 atoms, 360 k-points, spin-polarised): 44 s on 16 vCPUs (Intel Xeon).", "PBEsol+U search for the lowest filling of the orbitals, 2 runs (14 atoms, 10 k-points, spin-polarised, light settings): 7 to 9 s each on 4 vCPUs (AMD EPYC).", "PBEsol+U relaxation, 2 runs (14 atoms, spin-polarised): 13 s (80 k-points, 5 steps) and 13 s (144 k-points, 2 steps) on 16 vCPUs (AMD EPYC).", "PBEsol+U single point with band energies, 4 runs (14 atoms, 360 k-points, spin-polarised): from 17 s (bands at 15 k-points) to 65 s (bands at 225 k-points) on 16 vCPUs, summing to 2.0 min.", "phonopy, phonon spectrum and thermal properties from given force constants (14 atoms): 2 s on 4 vCPUs (AMD EPYC).", "phonopy, phonon density of states from given force constants (14 atoms): 2 s on 4 vCPUs (AMD EPYC).", "phonopy, phonon dispersion from given force constants (14 atoms): 1 s on 4 vCPUs (AMD EPYC).", "Together these used 79 vCPU-hours."]}}